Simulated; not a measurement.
{"formula": "BaLaSb", "space_group": "I4/mmm", "property": "magnetic moments under pressure", "method": {"name": "r²SCAN+rVV10, from cells of slightly less and more volume with the shape and atoms relaxed, at 0 K", "program": "dft", "known_error": "In our tests of r²SCAN on three strongly magnetic metals, the net moment's fall with pressure was within 12% of the measured one in two of them, but three times too small in YFe₂, and in 29 crystals whose d ln m/d ln V was 1 or more, another meta-GGA found no magnetic order in half, and typically differed by a factor of two in the rest."}, "notes": ["The values leave out spin–orbit coupling."], "caution": "Some of these results are doubtful; see the notes after them.", "structure": {"cell": {"a": 4.919, "c": 18.789}, "sites": [["Ba", "4e", 0, 0, 0.1786], ["La", "4c", 0, 0.5, 0], ["Sb", "4e", 0, 0, 0.3731]], "relaxed_in": "r²SCAN+rVV10", "starting_structure": "a calculated one, made by putting other elements into a structure from the Materials Project or the Crystallography Open Database and relaxing it with the learned potential PET-OMat"}, "values": {"log_moment_slope_with_log_volume": null, "hydrostatic_bulk_modulus_GPa": 34.8}, "ground_state": {"method": "r²SCAN+rVV10", "program": "dft", "energy_above_hull_meV_per_atom": 24, "magnetic_order": "ferromagnetic", "kind_of_order_is_decided_in_this_method": false}, "notes_on_the_results": {"notes": ["With 2% less and more volume (steps of 0.02 in ln V), and the shape and atoms relaxed, in the same magnetic order, the pressure changes by +0.73 and −0.66 GPa, which is a bulk modulus of 34.8 GPa. Each 1% of volume changes a by 0.38% and c by 0.24%.", "The integral of the spin density's size, which is 0.27 μB per atom, changes by −1.35% when squeezed and by +0.39% when stretched. Those make no single slope, as where the spin state changes. The squeezed side alone gives a d ln m/d ln V of 0.68 and the stretched side 0.20, and neither counts as a result.", "The remaining notes are on the crystal's structure and ground state.", "The magnetic order is undecided, since the lowest states are too close to rank with confidence. DFT often gives a metal weak moments that the real one lacks, so this one's may not be real."]}, "run_times": {"this_property": ["r²SCAN+rVV10 relaxation in a fixed cell, 7 runs (6 atoms, 392 k-points, spin-polarised): from 13 s (1 step) to 28 s (3 steps) on 16 vCPUs (AMD EPYC), summing to 2.4 min."]}}